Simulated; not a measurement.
{"formula": "K4MnNp3S8", "space_group": "R-3m", "property": "magnetic ground state among collinear orders", "method": {"name": "r²SCAN+rVV10", "program": "dft", "known_error": "On compounds of Ce, Yb and the actinides in our tests, it told rightly whether a magnet has a net moment or is an antiferromagnet in 29 of 41, and gave moments to 30 of 43 that have no magnetic order."}, "notes": ["The moments are spins alone, and a site's is that within a sphere whose radius is about 0.4 of its atom's shortest bond.", "A label such as S1 counts that element's sites, in the structure's order.", "The values with spin–orbit coupling rest on a further run, with no atom moved and the spins started along c. All the others leave it out. A small change in an actinide's spin doesn't show that the coupling matters little.", "The polarisation is averaged over about 0.1 eV.", "A partly filled 5f shell has several states in r²SCAN, and a calculation can end in one that is up to 0.1 eV per atom above the lowest, with another gap and another ranking of the magnetic orders.", "The moments on neptunium are the spins alone, without the orbital moment, which opposes the spin and is usually as large or larger. The real moments on neptunium, and their order, may be quite different, or they may vanish.", "Without a U, r²SCAN+rVV10 can turn an insulating sulfide or selenide with moments into a metal, as r²SCAN did GaV₄S₈ in our tests, though most such metals had no gap in HSE06 either.", "r²SCAN+rVV10 can give a metal moments that are too large, or that the real one lacks, and can choose the wrong order."], "caution": "Some of these results are doubtful; see the notes after them.", "structure": {"cell": {"a": 8.054, "c": 21.878}, "sites": [["K", "3a", 0, 0, 0], ["K", "9e", 0.5, 0, 0], ["Mn", "3b", 0, 0, 0.5], ["Np", "9d", 0.5, 0, 0.5], ["S", "6c", 0, 0, 0.236], ["S", "18h", 0.1643, 0.8357, 0.5678]], "relaxed_in": "r²SCAN+rVV10", "starting_structure": "a calculated one from the Alexandria database"}, "values": {"magnetic_order": "ferrimagnetic", "kind_of_order_is_decided_in_this_method": false, "net_moment_μB_per_formula_unit": 6.0, "magnetisation_T": 0.17, "site_moments_μB": {"Mn": -4.48, "Np": 3.41, "S1": -0.05, "S2": -0.07}, "spin_polarisation_at_fermi_level_percent": 100, "whole_band_gap_of_the_insulating_spin_eV": 2.45, "with_spin_orbit": {"sizes_of_spin_moments_μB": {"Mn": 4.48, "Np": 3.26}, "net_spin_moment_μB_per_formula_unit": 5.61}, "without_it_on_the_same_k_points": {"sizes_of_spin_moments_μB": {"Mn": 4.48, "Np": 3.41}, "net_spin_moment_μB_per_formula_unit": 6.0}, "list_of_orders": [{"order": "the ground state's order (spins opposed in all of the Mn–Np pairs at 4.03 Å, all at 6.97 Å and all at 7.65 Å)", "energy_meV_per_magnetic_atom": -16.6}, {"order": "spins opposed in all of the Mn–Np pairs at 4.03 Å, all at 6.97 Å and none at 7.65 Å", "energy_meV_per_magnetic_atom": -16.4}, {"order": "spins opposed in none of the Mn–Np pairs at 4.03 Å, none at 6.97 Å and all at 7.65 Å", "energy_meV_per_magnetic_atom": -0.1}, {"order": "parallel spins", "energy_meV_per_magnetic_atom": 0}]}, "ground_state": {"method": "r²SCAN+rVV10", "program": "dft", "energy_above_hull_meV_per_atom": 19}, "notes_on_the_results": {"notes": ["By their coarse meshes of k-points, the list's energies can be several meV off.", "The magnetic order is undecided, since the lowest states are too close to rank with confidence. One of them has opposed spins and no net moment, and the values are for another. Spins are opposed in all of the Mn–Np pairs at 4.03 Å and in none of the Np–Np pairs at 4.03 Å.", "This is the lowest state found from seven collinear starts. The list's distances and energies, per Mn or Np atom, are from rougher runs with fewer k-points, on the structure relaxed from parallel spins. With the full k-points, and relaxed only where that promised a gain, this state lies 15.3 meV per Mn or Np atom below parallel spins. Relaxing this order promised next to no gain, so its structure is the one to which the parallel start relaxed. The list leaves out further states, from +21 up.", "The Mn ions lie on a symmetry axis and, by a rough count from the net moment, may have their d level partly filled, and no run started from a Jahn–Teller distortion that alternates from ion to ion. So r²SCAN+rVV10 could have missed a gap that needs such a distortion, or an order of the orbitals or charges.", "The ground state's Fermi level lies about 0.3 eV below a gap of about 0.6 eV, with 1 hole between them for every 16 atoms. It is a half-metal, with its gap in the minority spin. r²SCAN puts the filled 5f levels of neptunium too high and the empty ones too low, which can close a gap, and then makes its magnetic order and spin polarisation unreliable."]}}